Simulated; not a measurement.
{"formula": "NaBNH5", "space_group": "Pbca", "property": "phonon spectrum", "method": {"name": "harmonic phonons by finite displacements in r²SCAN+rVV10", "program": "The DFT code for the forces and phonopy 4.13 for the interpolation, with our own scripts for the force constants and sums", "known_error": "In our tests of r²SCAN on insulators without moments, the highest optical frequency at Γ, without any longitudinal shift, was typically 1.3% from the measured one (91 crystals) and the entropy at 298 K 1.2% (62), with nine in ten within about 6 and 4%, but one soft polar mode was 30% too low."}, "notes": ["The force constants are from frozen waves at 8 distinct wavevectors, on a superlattice that is at least 11 Å across.", "The LO–TO splitting is from Born charges and ε∞ found by perturbation theory with r²SCAN.", "The sums over the modes are given whether or not the crystal survives to each temperature, and leave out anharmonicity and thermal expansion.", "An instability between the calculated wavevectors could be missed, as could a weak one to a uniform strain.", "The Debye temperature is that of a Debye spectrum with the same mean frequency, and can lie far from the usual one, which rests on the sound waves.", "The dispersion's lines are in the reciprocal axes of the conventional cell, and run from Γ up to the wave that doubles the primitive cell. A point with * is interpolated, which is least sure for the lowest branches, and can make a real mode imaginary. At ζ = 0 the longitudinal modes have their shift for that direction. Only the lowest and the highest modes are listed, and … stands for the rest.", "Wavevectors q are in the reciprocal axes of the conventional cell.", "The remaining notes are on the crystal's structure and ground state.", "The gap in r²SCAN+rVV10 is typically 20 to 30% too narrow, by our tests."], "caution": "Some of these results are doubtful; see the notes after them.", "structure": {"cell": {"a": 5.531, "b": 7.218, "c": 14.15}, "sites": [["Na", "8c", 0.0791, 0.0403, 0.1679], ["B", "8c", 0.053, 0.5914, 0.8577], ["N", "8c", 0.236, 0.0756, 0.9275], ["H", "8c", 0.006, 0.5648, 0.1701], ["H", "8c", 0.116, 0.6832, 0.788], ["H", "8c", 0.1345, 0.1658, 0.6106], ["H", "8c", 0.1819, 0.2013, 0.9518], ["H", "8c", 0.22, 0.5013, 0.9859]], "relaxed_in": "r²SCAN+rVV10", "starting_structure": "a measured one from the Crystallography Open Database"}, "values": {"has_imaginary_modes": null, "highest_frequency_cm-1": 3542, "optical_frequencies_at_gamma_cm-1": [33, 43, 43, 54, 61, 63, 66, 70, 87, 91, 94, 98, 109, 111, 114, 120, 121, 123, 130, 130, 133, 146, 148, 151, 152, 155, 157, 166, 167, 171, 171, 185, 194, 194, 197, 198, 199, 225, 227, 230, 233, 233, 236, 238, 245, 263, 265, 266, 270, 270, 272, 272, 274, 290, 290, 297, 298, 299, 306, 311, 312, 370, 374, 377, 386, 428, 429, 430, 431, 495, 496, 506, 507, 510, 512, 520, 521, 717, 718, 731, 732, 762, 763, 824, 825, 826, 827, 835, 836, 839, 843, 843, 845, 931, 931, 933, 933, 935, 936, 936, 936, 1018, 1019, 1020, 1022, 1022, 1023, 1025, 1026, 1148, 1150, 1150, 1152, 1156, 1158, 1159, 1161, 1197, 1199, 1199, 1202, 1203, 1209, 1210, 1212, 1259, 1259, 1260, 1260, 1260, 1261, 1261, 1261, 1288, 1288, 1289, 1289, 1290, 1291, 1292, 1292, 1598, 1599, 1601, 1601, 1615, 1615, 1626, 1630, 2156, 2160, 2161, 2164, 2166, 2168, 2168, 2172, 2256, 2256, 2259, 2260, 2263, 2263, 2265, 2281, 2286, 2288, 2293, 2294, 2295, 2303, 2314, 2315, 3467, 3467, 3469, 3469, 3469, 3469, 3470, 3471, 3540, 3540, 3540, 3540, 3541, 3542, 3542, 3542], "frequencies_at_zone_boundary_cm-1": {"q = (0, 0, 1/2)": [23, 23, 29, 29, 47, 47, 53, 53, 62, 62, 74, 74, 93, 93, 101, 101, 117, 117, 122, 122, 124, 124, 131, 131, 150, 150, 154, 154, 155, 155, 165, 165, 171, 171, 194, 194, 197, 197, 199, 199, 226, 226, 231, 231, 234, 234, 250, 250, 265, 265, 270, 270, 272, 272, 273, 273, 293, 293, 298, 298, 304, 304, 312, 312, 371, 371, 382, 382, 429, 429, 431, 431, 496, 496, 506, 506, 511, 511, 520, 520, 718, 718, 732, 732, 762, 762, 824, 824, 827, 827, 835, 835, 841, 841, 845, 845, 931, 931, 933, 933, 936, 936, 936, 936, 1019, 1019, 1022, 1022, 1023, 1023, 1025, 1025, 1148, 1148, 1151, 1151, 1157, 1157, 1161, 1161, 1198, 1198, 1203, 1203, 1209, 1209, 1212, 1212, 1260, 1260, 1260, 1260, 1261, 1261, 1261, 1261, 1288, 1288, 1289, 1289, 1291, 1291, 1292, 1292, 1598, 1598, 1601, 1601, 1616, 1616, 1630, 1630, 2158, 2158, 2162, 2162, 2170, 2170, 2170, 2170, 2256, 2256, 2259, 2259, 2264, 2264, 2281, 2281, 2287, 2287, 2294, 2294, 2303, 2303, 2315, 2315, 3467, 3467, 3469, 3469, 3469, 3469, 3471, 3471, 3540, 3540, 3540, 3540, 3541, 3541, 3542, 3542], "q = (0, 1/2, 0)": [39, 39, 46, 46, 54, 54, 68, 68, 83, 83, 88, 88, 90, 90, 104, 104, 113, 113, 120, 120, 126, 126, 133, 133, 139, 139, 142, 142, 143, 143, 152, 152, 178, 178, 185, 185, 190, 190, 196, 196, 228, 228, 233, 233, 236, 236, 237, 237, 269, 269, 273, 273, 283, 283, 286, 286, 293, 293, 295, 295, 307, 307, 308, 308, 399, 399, 407, 407, 408, 408, 413, 413, 509, 509, 509, 509, 509, 509, 510, 510, 724, 724, 725, 725, 792, 792, 792, 792, 834, 834, 837, 837, 845, 845, 845, 845, 932, 932, 932, 932, 936, 936, 936, 936, 1020, 1020, 1020, 1020, 1022, 1022, 1024, 1024, 1154, 1154, 1155, 1155, 1155, 1155, 1155, 1155, 1198, 1198, 1203, 1203, 1204, 1204, 1207, 1207, 1260, 1260, 1260, 1260, 1261, 1261, 1261, 1261, 1290, 1290, 1290, 1290, 1291, 1291, 1293, 1293, 1606, 1606, 1608, 1608, 1610, 1610, 1610, 1610, 2160, 2160, 2162, 2162, 2169, 2169, 2170, 2170, 2260, 2260, 2261, 2261, 2263, 2263, 2274, 2274, 2290, 2290, 2300, 2300, 2307, 2307, 2309, 2309, 3468, 3468, 3468, 3468, 3470, 3470, 3470, 3470, 3541, 3541, 3541, 3541, 3541, 3541, 3541, 3541], "q = (0, 1/2, 1/2)": [46, 46, 46, 46, 58, 58, 58, 58, 84, 84, 84, 84, 102, 102, 102, 102, 112, 112, 112, 112, 132, 132, 132, 132, 139, 139, 139, 139, 149, 149, 149, 149, 180, 180, 180, 180, 194, 194, 194, 194, 231, 231, 231, 231, 236, 236, 236, 236, 271, 271, 271, 271, 286, 286, 286, 286, 294, 294, 294, 294, 307, 307, 307, 307, 401, 401, 401, 401, 412, 412, 412, 412, 509, 509, 509, 509, 510, 510, 510, 510, 724, 724, 724, 724, 792, 792, 792, 792, 835, 835, 835, 835, 845, 845, 845, 845, 932, 932, 932, 932, 936, 936, 936, 936, 1020, 1020, 1020, 1020, 1023, 1023, 1023, 1023, 1154, 1154, 1154, 1154, 1155, 1155, 1155, 1155, 1200, 1200, 1200, 1200, 1206, 1206, 1206, 1206, 1260, 1260, 1260, 1260, 1261, 1261, 1261, 1261, 1290, 1290, 1290, 1290, 1292, 1292, 1292, 1292, 1607, 1607, 1607, 1607, 1610, 1610, 1610, 1610, 2161, 2161, 2161, 2161, 2170, 2170, 2170, 2170, 2260, 2260, 2260, 2260, 2268, 2268, 2268, 2268, 2295, 2295, 2295, 2295, 2308, 2308, 2308, 2308, 3468, 3468, 3468, 3468, 3470, 3470, 3470, 3470, 3541, 3541, 3541, 3541, 3541, 3541, 3541, 3541], "q = (1/2, 0, 0)": [51, 51, 61, 61, 72, 72, 80, 80, 89, 89, 95, 95, 101, 101, 107, 107, 114, 114, 115, 115, 122, 122, 126, 126, 144, 144, 147, 147, 150, 150, 155, 155, 180, 180, 185, 185, 202, 202, 208, 208, 225, 225, 225, 225, 238, 238, 242, 242, 257, 257, 258, 258, 270, 270, 272, 272, 299, 299, 301, 301, 318, 318, 322, 322, 368, 368, 372, 372, 430, 430, 431, 431, 504, 504, 505, 505, 514, 514, 515, 515, 745, 745, 746, 746, 794, 794, 795, 795, 828, 828, 829, 829, 847, 847, 847, 847, 935, 935, 935, 935, 939, 939, 939, 939, 1022, 1022, 1022, 1022, 1025, 1025, 1026, 1026, 1146, 1146, 1148, 1148, 1160, 1160, 1162, 1162, 1205, 1205, 1206, 1206, 1207, 1207, 1208, 1208, 1260, 1260, 1261, 1261, 1263, 1263, 1264, 1264, 1288, 1288, 1288, 1288, 1292, 1292, 1294, 1294, 1600, 1600, 1601, 1601, 1620, 1620, 1620, 1620, 2166, 2166, 2167, 2167, 2181, 2181, 2184, 2184, 2257, 2257, 2258, 2258, 2265, 2265, 2266, 2266, 2288, 2288, 2290, 2290, 2304, 2304, 2305, 2305, 3467, 3467, 3467, 3467, 3470, 3470, 3470, 3470, 3540, 3540, 3540, 3540, 3542, 3542, 3542, 3542], "q = (1/2, 0, 1/2)": [55, 55, 55, 55, 75, 75, 75, 75, 93, 93, 93, 93, 106, 106, 106, 106, 113, 113, 113, 113, 124, 124, 124, 124, 145, 145, 145, 145, 153, 153, 153, 153, 182, 182, 182, 182, 205, 205, 205, 205, 225, 225, 225, 225, 240, 240, 240, 240, 257, 257, 257, 257, 271, 271, 271, 271, 300, 300, 300, 300, 320, 320, 320, 320, 370, 370, 370, 370, 431, 431, 431, 431, 504, 504, 504, 504, 515, 515, 515, 515, 746, 746, 746, 746, 794, 794, 794, 794, 829, 829, 829, 829, 847, 847, 847, 847, 935, 935, 935, 935, 939, 939, 939, 939, 1022, 1022, 1022, 1022, 1026, 1026, 1026, 1026, 1147, 1147, 1147, 1147, 1161, 1161, 1161, 1161, 1205, 1205, 1205, 1205, 1208, 1208, 1208, 1208, 1260, 1260, 1260, 1260, 1264, 1264, 1264, 1264, 1288, 1288, 1288, 1288, 1293, 1293, 1293, 1293, 1601, 1601, 1601, 1601, 1620, 1620, 1620, 1620, 2166, 2166, 2166, 2166, 2182, 2182, 2182, 2182, 2257, 2257, 2257, 2257, 2266, 2266, 2266, 2266, 2289, 2289, 2289, 2289, 2305, 2305, 2305, 2305, 3467, 3467, 3467, 3467, 3470, 3470, 3470, 3470, 3540, 3540, 3540, 3540, 3542, 3542, 3542, 3542], "q = (1/2, 1/2, 1/2)": [68, 68, 68, 68, 76, 76, 76, 76, 89, 89, 89, 89, 102, 102, 102, 102, 116, 116, 116, 116, 117, 117, 117, 117, 146, 146, 146, 146, 146, 146, 146, 146, 192, 192, 192, 192, 196, 196, 196, 196, 228, 228, 228, 228, 231, 231, 231, 231, 266, 266, 266, 266, 270, 270, 270, 270, 301, 301, 301, 301, 318, 318, 318, 318, 390, 390, 390, 390, 413, 413, 413, 413, 510, 510, 510, 510, 510, 510, 510, 510, 756, 756, 756, 756, 783, 783, 783, 783, 833, 833, 833, 833, 848, 848, 848, 848, 935, 935, 935, 935, 938, 938, 938, 938, 1022, 1022, 1022, 1022, 1023, 1023, 1023, 1023, 1149, 1149, 1149, 1149, 1158, 1158, 1158, 1158, 1205, 1205, 1205, 1205, 1206, 1206, 1206, 1206, 1261, 1261, 1261, 1261, 1262, 1262, 1262, 1262, 1290, 1290, 1290, 1290, 1291, 1291, 1291, 1291, 1606, 1606, 1606, 1606, 1611, 1611, 1611, 1611, 2167, 2167, 2167, 2167, 2174, 2174, 2174, 2174, 2263, 2263, 2263, 2263, 2263, 2263, 2263, 2263, 2297, 2297, 2297, 2297, 2298, 2298, 2298, 2298, 3467, 3467, 3467, 3467, 3470, 3470, 3470, 3470, 3541, 3541, 3541, 3541, 3541, 3541, 3541, 3541], "q = (1/2, 1/2, 0)": [68, 68, 68, 68, 75, 75, 75, 75, 92, 92, 92, 92, 99, 99, 99, 99, 111, 111, 111, 111, 122, 122, 122, 122, 145, 145, 145, 145, 147, 147, 147, 147, 190, 190, 190, 190, 198, 198, 198, 198, 228, 228, 228, 228, 230, 230, 230, 230, 266, 266, 266, 266, 270, 270, 270, 270, 301, 301, 301, 301, 318, 318, 318, 318, 390, 390, 390, 390, 412, 412, 412, 412, 510, 510, 510, 510, 510, 510, 510, 510, 756, 756, 756, 756, 783, 783, 783, 783, 832, 832, 832, 832, 848, 848, 848, 848, 935, 935, 935, 935, 938, 938, 938, 938, 1022, 1022, 1022, 1022, 1023, 1023, 1023, 1023, 1150, 1150, 1150, 1150, 1158, 1158, 1158, 1158, 1205, 1205, 1205, 1205, 1206, 1206, 1206, 1206, 1261, 1261, 1261, 1261, 1262, 1262, 1262, 1262, 1290, 1290, 1290, 1290, 1292, 1292, 1292, 1292, 1606, 1606, 1606, 1606, 1611, 1611, 1611, 1611, 2167, 2167, 2167, 2167, 2175, 2175, 2175, 2175, 2262, 2262, 2262, 2262, 2265, 2265, 2265, 2265, 2296, 2296, 2296, 2296, 2299, 2299, 2299, 2299, 3467, 3467, 3467, 3467, 3470, 3470, 3470, 3470, 3540, 3540, 3540, 3540, 3541, 3541, 3541, 3541]}, "dispersion_cm-1": {"(ζ, 0, 0)": {"ζ = 0": [0, 0, 0, 33, 43, 43, 54, 61, 63, 66, 70, 87, 91, 94, 98, 111, 114, "…", 3540, 3540, 3542, 3542, 3542, 3542], "ζ = 1/4*": [26, 38, 43, 52, 61, 62, 71, 72, 72, 86, 86, 89, 99, 102, 103, 113, "…", 3540, 3542, 3542, 3542, 3542], "ζ = 1/2": [51, 51, 61, 61, 72, 72, 80, 80, 89, 89, 95, 95, 101, 101, 107, 107, 114, 114, 115, 115, 122, 122, 126, 126, 144, 144, 147, 147, 150, 150, "…", 3470, 3470, 3540, 3540, 3540, 3540, 3542, 3542, 3542, 3542]}, "(0, ζ, 0)": {"ζ = 0": [0, 0, 0, 33, 43, 48, 54, 61, 63, 66, 70, 87, 91, 94, 98, 109, 111, "…", 3541, 3541, 3542, 3542, 3542], "ζ = 1/4*": [23, 26, 44, 48, 52, 53, 54, 60, 67, 70, 71, 86, 93, 102, 105, "…", 3541, 3541, 3541, 3542, 3542], "ζ = 1/2": [39, 39, 46, 46, 54, 54, 68, 68, 83, 83, 88, 88, 90, 90, 104, 104, 113, 113, 119, 119, 126, 126, 133, 133, 139, 139, 142, 142, 143, 143, "…", 3470, 3470, 3541, 3541, 3541, 3541, 3541, 3541, 3541, 3541]}, "(0, 0, ζ)": {"ζ = 0": [0, 0, 0, 33, 43, 43, 54, 61, 65, 66, 70, 88, 91, 94, 98, 109, 111, "…", 3540, 3541, 3542, 3542, 3542], "ζ = 1/4*": [13, 15, 26, 31, 39, 44, 55, 56, 64, 67, 70, 84, 89, 96, 97, "…", 3540, 3541, 3542, 3542, 3542], "ζ = 1/2": [23, 23, 29, 29, 47, 47, 53, 53, 62, 62, 74, 74, 93, 93, 101, 101, 117, 117, 122, 122, 124, 124, 131, 131, 150, 150, 154, 154, 155, 155, "…", 3471, 3471, 3540, 3540, 3540, 3540, 3541, 3541, 3542, 3542]}}, "density_of_states": {"bin_width_cm-1": 200, "percent_of_modes": [20, 15, 6, 4, 9, 9, 12, 0, 4, 0, 4, 8, 0, 0, 0, 0, 0, 8]}, "mean_frequency_cm-1": 1090, "mean_frequency_by_element_cm-1": {"Na": 161, "B": 643, "N": 533, "H": 1476}, "debye_temperature_of_the_mean_frequency_K": 2091, "widest_gap_cm-1": 1148, "branch_groups": [{"branches": 40, "range_cm-1": [0, 208], "kinetic_energy_percent": {"Na": 46, "N": 31, "B": 12, "H": 11}}, {"branches": 24, "range_cm-1": [222, 323], "kinetic_energy_percent": {"B": 37, "H": 24, "Na": 23, "N": 16}}, {"branches": 8, "range_cm-1": [368, 445], "kinetic_energy_percent": {"H": 90}}, {"branches": 8, "range_cm-1": [495, 524], "kinetic_energy_percent": {"H": 98}}, {"branches": 16, "range_cm-1": [717, 848], "kinetic_energy_percent": {"H": 92}}, {"branches": 8, "range_cm-1": [931, 939], "kinetic_energy_percent": {"B": 41, "N": 37, "H": 22}}, {"branches": 8, "range_cm-1": [1018, 1027], "kinetic_energy_percent": {"H": 74, "B": 15, "N": 11}}, {"branches": 8, "range_cm-1": [1146, 1162], "kinetic_energy_percent": {"H": 76, "B": 14, "N": 10}}, {"branches": 8, "range_cm-1": [1197, 1213], "kinetic_energy_percent": {"H": 80, "B": 20}}, {"branches": 8, "range_cm-1": [1259, 1266], "kinetic_energy_percent": {"H": 94}}, {"branches": 8, "range_cm-1": [1288, 1295], "kinetic_energy_percent": {"H": 95}}, {"branches": 8, "range_cm-1": [1598, 1630], "kinetic_energy_percent": {"H": 92}}, {"branches": 8, "range_cm-1": [2156, 2195], "kinetic_energy_percent": {"H": 93}}, {"branches": 16, "range_cm-1": [2256, 2319], "kinetic_energy_percent": {"H": 93}}, {"branches": 8, "range_cm-1": [3467, 3471], "kinetic_energy_percent": {"H": 96}}, {"branches": 8, "range_cm-1": [3540, 3542], "kinetic_energy_percent": {"H": 92}}], "zero_point_energy_meV_per_atom": 202.7, "vibrational_free_energy_meV_per_atom": {"50 K": 202, "100 K": 201, "200 K": 195, "298 K": 184, "600 K": 131, "1000 K": 22}, "vibrational_entropy_J_per_K_mol_atoms": {"50 K": 1.2, "100 K": 3.8, "200 K": 8.5, "298 K": 12.3, "600 K": 21.5, "1000 K": 30.6}, "isochoric_heat_capacity_J_per_K_mol_atoms": {"50 K": 2.3, "100 K": 5.2, "200 K": 8.4, "298 K": 10.7, "600 K": 15.8, "1000 K": 19.5}, "isochoric_specific_heat_at_298_K_J_per_g_K": 1.62, "mean_on_site_force_constant_N_per_m": {"Na": 46, "B": 487, "N": 679, "H": 188}, "rms_displacement_along_one_axis_at_298_K_Å": null, "rms_displacement_along_one_axis_at_0_K_Å": null, "rms_displacement_by_axis_at_298_K_Å": null}, "ground_state": {"method": "r²SCAN+rVV10", "program": "dft", "energy_above_hull_meV_per_atom": 36, "magnetic_order": "none"}, "notes_on_the_results": {"notes": ["The mode of 23 cm⁻¹ at q = (0, 0, 1/2) is within the calculation's noise of zero, and so might be imaginary.", "The optical frequencies at Γ are without the shift of the longitudinal modes, which takes none above the highest.", "The zone's boundary is listed only where a wave doubles the cell. The softest mode there has 51% of its kinetic energy on Na, 22% on N and 19% on B, and moves the atoms mostly along b.", "A mode at Γ or on the zone's boundary is too soft, beside the calculation's noise, to be sure of its frequency or that it's real, so the displacements are unsettled and may be far off, and the sums at 50 to 200 K are less sure than the rest.", "The remaining notes are on the crystal's structure and ground state.", "Its volume ends 7% smaller than in the measured structure from which it began. The calculation leaves out thermal and zero-point expansion."]}, "run_times": {"this_property": ["r²SCAN+rVV10 single point, 218 runs: from 10 s (64 atoms, 32 k-points) to 42 s (128 atoms, 16 k-points) on 16 vCPUs (AMD EPYC), summing to 82 min.", "r²SCAN DFPT permittivity and Born charges with their ground state (64 atoms, 16 k-points, further k-points of its own for the field's response): 25 s on 16 vCPUs (AMD EPYC).", "phonopy, phonon spectrum and thermal properties from given force constants (64 atoms): 42 s on 4 vCPUs (Intel Xeon).", "phonopy, phonon density of states from given force constants (64 atoms): 6 s on 4 vCPUs (Intel Xeon).", "phonopy, phonon dispersion from given force constants (64 atoms): 4 s on 4 vCPUs (Intel Xeon).", "Together these used 22 vCPU-hours."]}}